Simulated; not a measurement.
{"formula": "K3SmAs2S8", "space_group": "C2/c", "property": "an insulator's quasiparticle gap, as photoemission measures it", "method": {"name": "G₀W₀, starting from the crystal as relaxed in r²SCAN+rVV10", "program": "dft", "settings": {"start": "r²SCAN"}, "as_run": ["G₀W₀ from r²SCAN, by the DFT code, on the structure that r²SCAN+rVV10 relaxed in the DFT code, with the screening's full dependence on frequency and without spin–orbit coupling or phonons."], "by_quantity": ["band gap, least direct gap: G₀W₀ from r²SCAN"], "in_general": "One step of many-body perturbation theory corrects a starting functional's band edges for screened exchange and correlation. Excitons, phonons and spin–orbit coupling, which usually lower absorption edges, are left out. Started from r²SCAN it averaged 0.1 eV above 24 simple solids' measured gaps, and started from HSE06 0.3, scattering by 0.2. From r²SCAN, shallow filled d levels left gaps too narrow, by 1.4 eV in CuCl and 0.5 in ZnO, probably partly because our basis is incomplete. The DFT code calculates the quasiparticle levels. Our own scripts extrapolate them in plane waves and k-points, interpolate the corrections onto the crystal's denser bands, and for heavy atoms may estimate spin–orbit coupling from its effect in r²SCAN.", "caveats": ["Our PAW files hold the 4f electrons of Sm in the core, as those of a trivalent ion, so its 4f moments and levels are left out unless a method treats that shell by name."]}, "notes": ["G₀W₀ from r²SCAN, by the DFT code, on the structure that r²SCAN+rVV10 relaxed in the DFT code, with the screening's full dependence on frequency and without spin–orbit coupling or phonons.", "The 4f electrons of Sm are held in the core, so this is the gap between the other bands, and any 4f level inside it is missed. There is no harder PAW file with that core, so every run has the usual one for Sm."], "values": {"band_gap_by_G₀W₀_from_r²SCAN_in_eV": 3.56, "least_direct_gap_by_G₀W₀_from_r²SCAN_in_eV": 3.71, "excess_of_the_least_direct_gap_over_the_band_gap_by_G₀W₀_from_r²SCAN_in_eV": 0.15}, "structure": {"cell": {"a": 10.365, "b": 18.595, "c": 8.753, "beta": 116.46}, "sites": [["K", "4a", 0, 0, 0], ["K", "4e", 0, 0.2362, 0.25], ["K", "4e", 0, 0.4957, 0.25], ["Sm", "4e", 0, 0.7435, 0.25], ["As", "8f", 0.219, 0.3785, 0.1047], ["S", "8f", 0.0118, 0.3576, 0.5161], ["S", "8f", 0.1833, 0.1755, 0.6488], ["S", "8f", 0.2005, 0.1714, 0.0618], ["S", "8f", 0.2456, 0.0085, 0.872]], "relaxed_in": "r²SCAN+rVV10", "starting_structure": "a measured one from the Crystallography Open Database"}, "notes_on_the_results": {"notes": ["Band gap by G₀W₀: 3.56 eV, indirect, from the zone-boundary point k = (0, 1, 0) to Γ. The least direct gap is 3.71 eV, at the zone-boundary point k = (0, 1, 0). Here k is in the reciprocal axes of the conventional cell.", "In r²SCAN without rVV10, G₀W₀'s two edge states lie 2.04 eV apart. With bare exact exchange in place of r²SCAN's exchange and correlation they would lie 8.9 eV apart, so screening takes back 5.4 eV. The quasiparticles' weights Z are 0.77 at the top and 0.80 at the bottom.", "Convergence: 8 k-points, with the screening and the empty bands cut off at 100 eV, give an unconverged 3.54 eV. Extrapolating the mesh, from 4 and 8 points, changes that by +0.01 eV. Extrapolating the basis, by runs with harder PAW files and cutoffs of up to 260 eV on a coarser mesh, and by a remainder that is fitted to higher cutoffs in small cells, changes it by +0.02 eV. The numerical error is about ±0.05 eV, mostly from the basis."], "on_the_method": {"caveats": ["The numerical error is about ±0.05 eV, mostly from the basis."], "uncertainty_of_the_calculation": {"band gap": "0.05 eV"}}}, "run_times": {"this_calculation": ["G₀W₀@r²SCAN quasiparticle energies with their ground state, 3 runs (28 atoms): from 26 s (4 k-points, 1,831 bands, 100 eV screening cutoff) to 62 s (1 k-point, 3,750 bands, 165 eV screening cutoff) on 16 vCPUs, summing to 2.4 min.", "G₀W₀@r²SCAN quasiparticle energies with their ground state, 2 runs (28 atoms, 1 k-point): 78 s (1,831 bands, 100 eV screening cutoff) and 2.1 min (1,961 bands, 105 eV screening cutoff) on 4 vCPUs (AMD EPYC).", "G₀W₀@r²SCAN quasiparticle energies with their ground state (28 atoms, 1 k-point, 7,305 bands, 260 eV screening cutoff): 1.9 min on 60 vCPUs (AMD EPYC).", "r²SCAN+rVV10 single point with band energies (28 atoms, 16 k-points, bands at 1 k-point): 6 s on 16 vCPUs (AMD EPYC).", "Together these used 2.8 vCPU-hours."]}}